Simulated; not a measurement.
{"formula": "HgS", "space_group": "P3_221", "property": "Raman spectrum", "method": {"name": "harmonic modes at Γ, from force constants by displacements in r²SCAN+rVV10, and Born charges and Raman tensors by perturbation theory in r²SCAN, with Placzek's formula for a powder's areas at 532 nm and 300 K, off resonance", "program": "The DFT code, with our own scripts for the modes, their symmetries and their areas", "known_error": "In our tests on 40 insulators, half of 110 measured Raman lines were met within 1.4%, and nine in ten within 7%; the line of largest area was the one that is measured strongest in 8 of 10 crystals (whose spectra we took from memory), and no efficiency was set against a measured one."}, "notes": ["Strongest means of largest area. Widths aren't calculated, and a narrow line may stand taller.", "Stability away from Γ wasn't calculated.", "The values leave out spin–orbit coupling.", "The remaining notes are on the crystal's structure and ground state.", "The gap in r²SCAN+rVV10 is typically 20 to 30% too narrow, by our tests."], "caution": "Some of these results are doubtful; see the notes after them.", "values": {"lines_allowed_by_symmetry": 7, "strongest_line_cm-1": 256, "strongest_line_percent_of_area": 68, "strongest_line_efficiency_1e-9_per_cm_per_sr": 9600, "total_efficiency_1e-9_per_cm_per_sr": 14000, "lines": [{"frequency_cm-1": 44, "symmetry": "E", "area_percent_of_strongest": null, "kinetic_energy_and_motion": "Hg 97%"}, {"frequency_cm-1": 45, "symmetry": "A1", "area_percent_of_strongest": null, "kinetic_energy_and_motion": "Hg 99%"}, {"frequency_cm-1": 87, "symmetry": "E", "area_percent_of_strongest": "<1", "kinetic_energy_and_motion": "Hg 89%"}, {"frequency_cm-1": 110, "symmetry": "E", "area_percent_of_strongest": 10, "kinetic_energy_and_motion": "S 95%"}, {"frequency_cm-1": 256, "symmetry": "A1", "area_percent_of_strongest": 100, "kinetic_energy_and_motion": "S 99%; stretches Hg–S"}, {"frequency_cm-1": 281, "symmetry": "E", "area_percent_of_strongest": 14, "kinetic_energy_and_motion": "S 89%; stretches Hg–S"}, {"frequency_cm-1": 339, "symmetry": "E", "area_percent_of_strongest": 21, "kinetic_energy_and_motion": "S 88%; stretches Hg–S"}], "optical_modes_by_where_symmetry_allows_them": {"Raman": "2A1", "infrared": "3A2", "Raman and infrared": "5E"}, "mean_electronic_permittivity": 7.65}, "measured": ["The measured highest zone-centre phonon that isn't an LO mode is 342 cm⁻¹, by Raman and infrared spectroscopy (quoted by Cardona et al., arXiv:1007.2210, 2010).", "A measured frequency includes anharmonicity, which a harmonic one leaves out, and a mode that the measurement doesn't see can lie higher.", "Measured: electronic permittivity 6.3 (α, in the basal plane).", "Measured: electronic permittivity 6.25 (α, in the basal plane)."], "structure": {"cell": {"a": 4.161, "c": 9.533}, "sites": [["Hg", "3a", 0.277, 0, "2/3"], ["S", "3b", 0.5075, 0, "1/6"]], "relaxed_in": "r²SCAN+rVV10", "starting_structure": "a measured one from the Crystallography Open Database"}, "ground_state": {"method": "r²SCAN+rVV10", "program": "dft", "energy_above_hull_meV_per_atom": 0, "magnetic_order": "none"}, "notes_on_the_results": {"notes": ["Its lines under 50 cm⁻¹ aren't counted among the strongest, in the shares or in the efficiencies. They lie close to the laser's own line, and their areas go nearly as the inverse square of an unsure frequency. As calculated, and in percent of the strongest line above 50 cm⁻¹, those areas are under 1 at 44 and 41 at 45 cm⁻¹.", "With a least direct gap of only 1.68 eV in r²SCAN+rVV10, the Raman strengths are rough, and in our test a gap of 1.2 eV gave ZnO the wrong strongest line. They grow fast as a gap narrows, so any error in the gap shows in them, and a laser of 2.33 eV that is near the real gap, or above it, gives other strengths, by resonance.", "Polar modes are given at their transverse frequencies, with only the Raman area that is scattered near those. Their longitudinal and oblique waves scatter at other frequencies, up to 358 cm⁻¹, and are left out of the lines, the total and the shares."]}, "run_times": {"this_property": ["r²SCAN+rVV10 finite-difference Γ-point phonons with their ground state (6 atoms, 144 k-points): 67 s on 16 vCPUs (AMD EPYC).", "r²SCAN DFPT permittivity and Born charges with their ground state (6 atoms, 144 k-points, 192-point k-mesh for the field's response in a reduced basis): 6.3 min on 4 vCPUs (Intel Xeon).", "r²SCAN DFPT Raman tensors and χ⁽²⁾ with their ground state (6 atoms, 108 k-points, 864-point k-mesh for the field's response in a reduced basis): 27 min on 16 vCPUs (AMD EPYC).", "Together these used 7.9 vCPU-hours."]}}